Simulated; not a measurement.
{"formula": "LiAg3Mn2O6", "space_group": "C2/m", "property": "Bader charges", "method": {"name": "r²SCAN+U (U = 1.7 eV on Mn), with Bader's analysis of the density", "program": "our DFT code", "known_error": "In our tests on over 100 crystals, our DFT code's and VASP's mean charges of an element differed by 0.01 e in the median, and by about 0.3 e at most, in perchlorates, where our DFT code's match a calculation with all the electrons."}, "notes": ["A Bader charge is not an oxidation state: in a salt it's usually smaller, and in an alloy it also counts how the atoms share the space.", "Our own script averages the atoms' charges, and gives any maximum of the density on a bond between two like atoms of a non-metal or metalloid to those atoms.", "The remaining notes are on the crystal's structure and ground state.", "In our tests on oxides, the gap in r²SCAN with a U missed measured ones by 0.5 eV on average, and was about as often too wide as too narrow.", "r²SCAN+U can choose the wrong magnetic order, or give one to a crystal that really has none."], "values": {"mean_charges_e": {"Li": 0.9, "Ag": 0.55, "Mn": 2.0, "O": -1.09}, "mean_basin_volumes_Å3": {"Li": 2.8, "Ag": 17.0, "Mn": 6.7, "O": 11.5}}, "structure": {"cell": {"a": 5.062, "b": 8.758, "c": 6.388, "beta": 105.38}, "sites": [["Li", "2a", 0, 0, 0], ["Ag", "2d", 0, 0.5, 0.5], ["Ag", "4h", 0, 0.1688, 0.5], ["Mn", "4g", 0, 0.3333, 0], ["O", "4i", 0.4132, 0, 0.1627], ["O", "8j", 0.1248, 0.1784, 0.838]], "relaxed_in": "r²SCAN+U (U = 1.7 eV on Mn)", "starting_structure": "a calculated one, made by putting other elements into a structure from the Materials Project or the Crystallography Open Database and relaxing it with the learned potential PET-OMat"}, "ground_state": {"method": "r²SCAN+U", "program": "our DFT code", "energy_above_hull_meV_per_atom": 0, "magnetic_order": "antiferromagnetic"}, "run_times": {"this_property": ["Our DFT code, r²SCAN+U single point with Bader charges (24 atoms, 144 k-points, spin-polarised): 15 s on 16 vCPUs (AMD EPYC)."]}}